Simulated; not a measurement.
{"formula": "CuInTeS", "space_group": "I2_12_12_1", "property": "Pockels effect", "method": {"name": "r²SCAN perturbation theory for χ⁽²⁾, the Raman tensors and the Born charges, and r²SCAN+rVV10 finite displacements for the vibrations at Γ, in a clamped cell at 0 K and at low optical frequency", "program": "The DFT code, with our own scripts for combining those by Veithen, Gonze and Ghosez's formula", "known_error": "The error of these figures isn't known, since our tests against measurement counted no such run."}, "notes": ["Copper's filled 3d levels lie too high in r²SCAN, which often makes the gap far too narrow, so the electrons' response may be several times too large.", "If spin–orbit coupling, which this response leaves out, makes the real gap narrower than r²SCAN's is without it, the electrons' response is probably larger, and if it closes or inverts the gap these values don't hold.", "The remaining notes are on the crystal's structure and ground state.", "The ground state's two gaps alone don't show whether spin–orbit coupling has inverted the bands.", "r²SCAN+rVV10 puts Cu's and Ag's filled d levels too high, so such a compound's gap is typically 0.6 to 1.1 eV too narrow, and can close."], "caution": "Some of these results are doubtful; see the notes after them.", "values": {"largest_r_pm_per_V": null, "largest_n3r_pm_per_V": null, "largest_n3r_over_the_permittivity_along_the_field_pm_per_V": null}, "structure": {"cell": {"a": 5.834, "b": 5.889, "c": 11.711}, "sites": [["Cu", "4c", 0, 0.25, 0.1512], ["In", "4c", 0, 0.25, 0.6344], ["Te", "4b", 0.25, 0.4557, 0], ["S", "4a", 0.2295, 0, 0.25]], "relaxed_in": "r²SCAN+rVV10", "starting_structure": "a calculated one, made by putting other elements into a structure from the Materials Project or the Crystallography Open Database and relaxing it with the learned potential PET-OMat"}, "ground_state": {"method": "r²SCAN+rVV10", "program": "dft", "energy_above_hull_meV_per_atom": 47, "magnetic_order": "none"}, "notes_on_the_results": {"notes": ["This run failed a check, so its figures are only in these notes, as calculated, and aren't given as values. In r²SCAN+rVV10 the gap is only 0.21 eV, under our limit of 0.3 eV, below which a response of third order may be far off. In r²SCAN+rVV10 the least direct gap is only 0.21 eV, under our limit of 0.7 eV, below which a response of third order depends strongly on the gap, and may not be converged. In r²SCAN+rVV10 the least direct gap is only 0.21 eV, under our limit of 0.3 eV, below which the response to a field may not be converged.", "The electrons' response keeps r²SCAN's own gap, which is about 0.2 eV on its k-mesh, though a mesh can miss the band edges. The cell is clamped, as above its acoustic resonances, so the part that a piezoelectric strain adds is left out.", "r in pm/V, with its electrons' and its ions' parts in brackets, and x, y and z along a, b and c: r₅₂ = +3.80 (+2.39, +1.42), r₄₁ = +3.31 (+2.38, +0.94), r₆₃ = +2.10 (+2.23, −0.12), and symmetry gives the rest.", "The largest coefficient for any polarisation of the light and direction of the field is 3.81 pm/V, for light polarised at θ = 46° from z and φ = 21° from x, and a field at θ = 79° from z and φ = 71° from x. The clamped permittivity along that field is 14.5.", "Of that coefficient, taken as positive, the electrons give +2.49 pm/V and the ions +1.32. The ions' largest parts come from the vibrations at 254 cm⁻¹ (+0.69 pm/V, with its kinetic energy 78% on S and 16% on Cu), 276 cm⁻¹ (−0.51 pm/V, with 87% on S) and 57 cm⁻¹ (+0.38 pm/V, with 41% on In, 32% on Cu, 16% on Te and 11% on S).", "The electrons' refractive index n at low frequency is 3.407 for light polarised along a, 3.414 along b and 3.297 along c. A field E changes the refractive index n by −n³rE/2.", "The product n³r reaches 144 pm/V, for about the same light and field as r.", "The ratio of n³r to the clamped permittivity along the field reaches 9.94 pm/V, for light polarised at θ = 49° from z and φ = 32° from x, and a field at θ = 73° from z and φ = 59° from x. There n is 3.360, the clamped permittivity is 14.4, and r is 3.79 pm/V, of which the electrons give +2.60 pm/V and the ions +1.19. The ions' largest parts come from the vibrations at 254 cm⁻¹ (+0.55 pm/V, with its kinetic energy 78% on S and 16% on Cu) and 276 cm⁻¹ (−0.41 pm/V, with 87% on S)."]}, "run_times": {"this_property": ["r²SCAN DFPT Raman tensors and χ⁽²⁾ with their ground state (8 atoms, 4×4×4 k-mesh, 8×8×8 k-mesh for the density and further k-points of its own for the field's response): 37 min on 16 vCPUs (AMD EPYC).", "r²SCAN+rVV10 finite-difference Γ-point phonons with their ground state (8 atoms, 200 k-points): 1.7 min on 16 vCPUs (AMD EPYC).", "r²SCAN DFPT permittivity and Born charges with their ground state (8 atoms, 200 k-points, 600-point k-mesh for the density and further k-points of its own for the field's response): 8.3 min on 4 vCPUs (Intel Xeon 6975P-C).", "Together these used 11 vCPU-hours."]}}